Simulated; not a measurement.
{"formula": "CaHfTeO6", "space_group": "P-31c", "property": "band gap", "method": {"name": "HSE06, without phonons or spin–orbit coupling, but for the values that name the coupling", "program": "dft"}, "notes": ["The change that spin–orbit coupling makes to the gap is from HSE06 made self-consistent with it."], "structure": {"cell": {"a": 5.349, "c": 9.855}, "sites": [["Ca", "2b", 0, 0, 0], ["Hf", "2c", "1/3", "2/3", 0.25], ["Te", "2d", "2/3", "1/3", 0.25], ["O", "12i", 0.0223, 0.3794, 0.641]], "relaxed_in": "r²SCAN", "starting_structure": "a calculated one from the Alexandria database"}, "values": {"band_gap_eV": 4.99, "gap_type": "indirect", "valence_top_at": "M", "conduction_bottom_at": "Γ", "least_direct_gap_eV": 5.06, "least_direct_gap_at": "Γ", "band_gap_with_spin_orbit_eV": 4.99, "least_direct_gap_with_spin_orbit_eV": 5.04}, "ground_state": {"method": "r²SCAN", "program": "dft", "energy_above_hull_meV_per_atom": 27, "band_gap_eV": 3.84, "band_gap_with_spin_orbit_eV": 3.84, "magnetic_order": "none"}, "notes_on_the_results": {"on_the_method": {"known_error": "In our tests on crystals other than halides to which it gave 4 to 6 eV, HSE06 missed 14 measured band gaps by 0.4 eV on average, nearly always too narrow, and 28 edges of absorption by as much, either way."}}, "run_times": {"this_property": ["HSE06 single point with band energies, 2 runs (18 atoms, bands at 1 k-point): 14 s (18 k-points) and 28 s (32 k-points) on 16 vCPUs (AMD EPYC).", "HSE06+SOC single point with band energies (18 atoms, 18 k-points, bands at 1 k-point): 76 s on 32 vCPUs (AMD EPYC).", "Together these used 52 vCPU-minutes."]}}